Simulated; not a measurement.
{"material": "amorphous Zn₈₀Sn₁₂Hf₈ oxide", "nominal_atomic_percent": {"Hf": 3.64, "O": 54.55, "Sn": 5.45, "Zn": 36.36}, "how_its_cells_were_made": "The learned potential PET-MAD-S 1.6 cooled 6 melts of about 99 atoms (starting temperature 2300 to 2900 K) at 51 to 63 K/ps, with its pressure corrected to DFT's, to 45% of their starting temperature, and then to 300 K in a few ps. VASP, in r²SCAN+rVV10 without spin, then relaxed each glass's atoms and volume at 0 K. Springs kept the hot anions from pairing. So fast a quench leaves more disorder than a real glass has, and the composition may really crystallise or unmix.", "cell": "Number 5 of 6. One cell's values scatter about the glass's.", "atoms_in_the_cell": {"Hf": 4, "O": 54, "Sn": 5, "Zn": 36}, "structure": {"method": "A learned potential's quench, last relaxed in r²SCAN+rVV10 by our DFT code.", "cubic_cell_side_angstrom": 10.676, "positions_angstrom": {"Hf": [[1.84, 2.27, 2.58], [1.28, 3.85, 5.63], [9.17, 0.33, 2.18], [1.11, 5.99, 3.13]], "O": [[7.47, 2.74, 8.47], [3.03, 6.43, 2.57], [3.99, 5.76, 7.38], [8.0, 4.71, 0.77], [10.63, 2.97, 6.9], [9.01, 2.36, 2.45], [9.14, 10.02, 7.37], [7.06, 4.24, 3.6], [6.59, 7.77, 7.42], [0.94, 7.91, 3.58], [5.06, 5.11, 1.21], [3.44, 10.24, 9.12], [5.39, 1.49, 3.9], [6.7, 5.8, 9.3], [1.6, 7.03, 0.16], [4.5, 0.51, 6.39], [1.08, 4.05, 1.85], [3.31, 1.98, 1.22], [2.88, 3.38, 4.09], [0.16, 7.58, 6.36], [6.88, 7.22, 2.02], [6.35, 2.29, 0.66], [0.61, 2.29, 4.37], [1.96, 8.11, 8.19], [8.96, 0.67, 0.2], [10.12, 4.27, 9.88], [0.62, 0.75, 1.87], [0.55, 9.56, 9.79], [9.68, 8.96, 1.64], [1.23, 10.52, 6.85], [4.76, 9.14, 3.53], [1.31, 1.88, 9.58], [2.62, 2.67, 6.71], [2.95, 4.52, 10.18], [2.47, 9.45, 1.23], [3.27, 8.28, 5.86], [5.3, 3.22, 6.11], [8.82, 5.23, 7.21], [1.41, 5.12, 7.45], [5.17, 10.2, 1.08], [9.76, 7.35, 9.01], [7.35, 10.5, 2.71], [2.68, 0.67, 3.91], [5.43, 6.5, 4.69], [10.17, 6.31, 1.87], [4.36, 2.59, 9.09], [7.09, 9.72, 5.6], [10.44, 4.83, 4.42], [8.55, 7.38, 4.54], [9.98, 10.36, 4.21], [4.23, 7.53, 10.11], [2.11, 5.71, 4.99], [8.3, 2.13, 5.49], [6.44, 0.24, 8.73]], "Sn": [[3.37, 6.09, 0.63], [3.84, 1.99, 5.18], [2.22, 6.82, 6.68], [0.03, 8.95, 7.91], [2.46, 8.73, 10.06]], "Zn": [[3.15, 9.88, 7.02], [5.93, 1.06, 2.06], [6.67, 2.77, 4.73], [9.39, 6.0, 5.58], [8.65, 0.21, 5.59], [4.68, 3.3, 0.3], [8.77, 3.15, 7.13], [5.5, 10.34, 4.84], [10.18, 8.51, 4.75], [10.46, 5.47, 8.42], [10.33, 7.63, 0.23], [8.73, 7.41, 2.58], [9.86, 4.51, 1.18], [5.02, 5.09, 5.86], [3.78, 7.58, 4.1], [8.03, 6.76, 8.23], [7.38, 3.33, 1.94], [5.22, 10.19, 9.93], [7.54, 1.4, 9.91], [3.33, 4.05, 8.21], [5.21, 6.82, 8.49], [0.87, 9.27, 2.2], [7.93, 4.19, 9.61], [6.8, 7.77, 5.39], [0.96, 0.42, 4.95], [5.65, 1.93, 7.8], [6.21, 8.97, 2.21], [7.22, 9.62, 7.57], [0.16, 0.65, 10.52], [9.47, 3.05, 4.16], [1.07, 1.62, 7.68], [3.13, 1.33, 10.0], [5.94, 5.66, 3.01], [3.63, 10.32, 2.43], [6.68, 6.14, 0.47], [1.22, 3.71, 10.31]]}}, "density": {"method": "The volume that VASP's r²SCAN+rVV10 gave after the learned potential's quench.", "known_error": "It was 4% from the measured density (root mean square) in 45 oxide glasses and dense films.", "g_per_cm3": 6.18}, "thermal_conductivity": {"method": "Calculated by the harmonic theory of Allen and Feldman, in r²SCAN+rVV10 without spin, by our plane-wave PAW DFT code. That relaxed the cell's atoms again at its volume, to 0.003 eV/Å, and found its force constants by perturbation theory, at 500 eV and Γ. They were interpolated to 4×4×4 wavevectors, with the long-ranged forces of the Born charges. A mode's diffusivity sums its couplings to the others by the heat flux, and we gave that sum's delta function a Gaussian's standard deviation of 0.97 meV, which is four spacings of the lower half of the modes. The modes have Bose–Einstein statistics, and the structure is frozen at every temperature. Anharmonicity, the long free paths of sound waves, any electrons' heat and a film's interfaces are left out.", "known_error": "It usually reads low, and it failed its check on films. For about 55 bulk oxide glasses at room temperature, it gave a median 0.8 of the measured value, and 0.65 to 1.1 for eight in ten. About a quarter of those were measured as diffusivities, which we multiplied by our own heat capacities. For 19 oxide and nitride films the median was 0.8 too, but that range was 0.5 to 1.6, and it predicted the changes between one laboratory's films no better than assuming none. In–Zn and In–Ga–Zn oxides read 0.45 to 0.75, and no oxide of Hf or Zr could be checked. Other temperatures are nearly unchecked, and the cold values can be much lower still, as Si₃N₄'s was at 100 K.", "at_300_k_w_per_m_k": 0.756, "along_x_y_and_z_at_300_k_w_per_m_k": [0.744, 0.767, 0.758], "by_temperature_w_per_m_k": {"100 K": 0.446, "150 K": 0.57, "200 K": 0.656, "250 K": 0.715, "300 K": 0.756, "400 K": 0.805, "500 K": 0.832, "600 K": 0.847}}, "dielectric_response": {"method": "Perturbation theory in r²SCAN+rVV10 by our DFT code, on a shifted 2×2×2 mesh, with the ions' part from the harmonic modes at Γ. One soft mode can dominate that part in a cell.", "known_error": "These weren't themselves checked against measurements. In 356 oxide cells both constants were a median 2% above those of a method in VASP, whose static constant erred by about 25% against measured oxides. That one was 1.6 to 1.8 times too high for five of nine films with much La or Zr, and only 0.4 to 0.6 of the four highest measured constants, those of Nb₂O₅, SrTa₂O₆, LaLuO₃ and a bismuth borate.", "electronic_dielectric_constant": 4.17, "static_dielectric_constant": 14.4, "mean_born_charges_e": {"Hf": 4.85, "O": -2.13, "Sn": 3.86, "Zn": 2.12}}, "run_times": ["r²SCAN+rVV10 relaxation, perturbation theory with a field and Allen–Feldman sums in our DFT code (99 atoms): 617 s on 16 vCPUs (AMD EPYC)."]}